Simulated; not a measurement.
{"formula": "Zr3Ni2PtAl3", "space_group": "P-62m", "property": "relaxed structure and formation energy", "method": {"name": "r²SCAN", "program": "dft", "known_error": "On alloys and other crystals with few anions or none in our tests, it missed measured formation enthalpies by 0.05 eV per atom and volumes by 1.5% on average. Its competing phases and elements may have used any of our builds. Put on one zero, their energies agreed within 0.13 meV per atom in nine of ten, but about one magnetic run in fifty ended in another state."}, "notes": ["The values with spin–orbit coupling rest on a further run, with no atom moved. All the others leave it out.", "The hull is built from a list of measured and predicted phases of these elements, in the same method. Most of those were relaxed by a learned potential and then loosely by DFT, which in a few left the potential's cell as it was.", "In our tests the cohesive energies of 22 transition metals missed by 0.4 eV per atom on average, and a compound carries its elements' errors in proportion.", "The states at the Fermi level are averaged over about 0.1 eV.", "The formation energy is relative to ω-Zr (lower in r²SCAN than its usual form), ferromagnetic fcc Ni, fcc Pt and fcc Al.", "Our list of phases has no other structure of this formula, so none was compared."], "values": {"formation_energy_eV_per_atom": -0.805, "energy_above_hull_meV_per_atom": 26, "cohesive_energy_eV_per_atom": 5.56, "band_gap_eV": 0.0, "states_at_fermi_level_per_eV_per_atom": 0.77, "unenhanced_sommerfeld_coefficient_mJ_per_K2_per_mol_of_atoms": 1.82, "density_g_per_cm3": 7.45, "volume_Å3_per_atom": 16.52, "magnetic_order": "none", "formation_energy_with_spin_orbit_eV_per_atom": -0.805, "band_gap_with_spin_orbit_eV": 0.0, "states_at_fermi_level_with_spin_orbit_per_eV_per_atom": 0.76, "dimensions_of_bonding": 3, "is_polar": false, "nearest_neighbours_Å": {"Ni–Al": 2.52, "Pt–Al": 2.58, "Zr–Ni": 2.78}, "neighbours": {"Zr": "4 Ni at 2.78 Å, 1 Pt at 2.80 Å, 6 Al (2 at 2.90 and 4 at 3.13 Å) and 4 Zr at 3.42 Å", "Ni": "3 Al at 2.52 Å and 6 Zr at 2.78 Å", "Pt": "6 Al at 2.58 Å and 3 Zr at 2.80 Å", "Al": "2 Ni at 2.52 Å, 2 Pt at 2.58 Å, 2 Al at 2.89 Å and 6 Zr (2 at 2.90 and 4 at 3.13 Å)"}, "shortest_distances_of_other_pairs_Å": {"Ni–Ni": 3.82, "Pt–Pt": 3.92}, "lowest_mixture_of_other_formulas": [{"formula": "ZrNiAl", "space_group": "P-62m", "share_of_atoms": 0.5, "formation_energy_eV_per_atom": -0.677, "structure_is_from": "the Materials Project"}, {"formula": "Zr3NiPt2Al3", "space_group": "P-62m", "share_of_atoms": 0.5, "formation_energy_eV_per_atom": -0.984, "structure_is_from": "OQMD"}], "energy_above_that_mixture_meV_per_atom": 26}, "structure": {"cell": {"a": 6.614, "c": 3.925}, "sites": [["Zr", "3f", 0.4237, 0, 0], ["Ni", "2d", "1/3", "2/3", 0.5], ["Pt", "1a", 0, 0, 0], ["Al", "3g", 0.7475, 0, 0.5]], "relaxed_in": "r²SCAN", "before_relaxation": {"source": "a calculated one from the Open Quantum Materials Database", "space_group": "P-62m", "cell": {"a": 6.968, "c": 3.608}, "sites": [["Zr", "3f", 0.4102, 0, 0], ["Ni", "2d", "1/3", "2/3", 0.5], ["Pt", "1a", 0, 0, 0], ["Al", "3g", 0.7372, 0, 0.5]]}}, "notes_on_the_results": {"notes": ["DFT reaches this structure both by itself and after a learned potential has taken the relaxation's first steps. No distortion of lower symmetry was looked for, except any that an order of spins or orbitals brings, so the crystal may be unstable against one.", "No lower state came from starting with parallel or opposed spins."]}, "run_times": {"relaxation_and_ground_state": ["The learned potential PET-OMat, first guess at the structure, which DFT may not use (9 atoms): 9 s on 4 vCPUs (AMD EPYC).", "r²SCAN single point, 13 runs: from 9 s (9 atoms, 243 k-points, light settings) to 44 s (18 atoms, 135 k-points, spin-polarised, light settings) on 4 vCPUs (AMD EPYC), summing to 4.2 min.", "r²SCAN single point, 2 runs (18 atoms, spin-polarised, light settings): 23 s (162 k-points) and 28 s (180 k-points) on 16 vCPUs (AMD EPYC).", "r²SCAN relaxation, 3 runs (9 atoms): from 10 s (112 k-points, 2 steps) to 25 s (360 k-points, 6 steps) on 4 vCPUs (AMD EPYC), summing to 55 s.", "r²SCAN single point with band energies (9 atoms, 360 k-points, bands at 144 k-points): 28 s on 4 vCPUs (AMD EPYC).", "r²SCAN single point with density of states (9 atoms, 200 k-points, 1,600-point k-mesh for the density of states): 16 s on 4 vCPUs (AMD EPYC).", "r²SCAN+SOC single point with density of states (9 atoms, 200 k-points, 1,600-point k-mesh for the density of states): 24 s on 16 vCPUs (AMD EPYC).", "Together these used 44 vCPU-minutes."]}}